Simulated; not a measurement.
{"formula": "Rb2NpO4(O2)", "space_group": "Immm", "property": "refractive index and optical absorption", "method": {"name": "r²SCAN by independent particles, moved to HSE06's gap, without excitons, local fields, phonons or spin–orbit coupling", "program": "dft", "known_error": "We have no test on magnets, and in our tests on 54 other crystals with direct gaps over 1.2 eV, it missed the refractive index measured below the gap by 3% on average."}, "notes": ["Spin–orbit coupling, which is left out, narrows the band gap by an estimated 0.15 eV, and may move the onsets by as much.", "The onsets share the error of HSE06's gap. We have no test on such magnets, and in our tests on 44 magnetic insulators of 3d metals HSE06 missed the measured gap by 0.7 eV on average.", "The remaining notes are on the crystal's structure and ground state.", "Where the moments lie on non-metals, the gap in r²SCAN can be far narrower than a hybrid functional's.", "With spin–orbit coupling a gap in r²SCAN is usually too narrow, so it needn't be nearer the real one than the gap without.", "r²SCAN can choose the wrong magnetic order, or give one to a crystal that really has none."], "values": {"refractive_index_at_long_wavelengths": 1.75, "electronic_permittivity": 3.08, "refractive_index_at_589_nm": 1.8, "refractive_index_at_589_nm_by_polarisation": {"along a": 1.65, "along b": 1.88, "along c": 1.87}, "birefringence_at_long_wavelengths": 0.226, "birefringence_at_589_nm": 0.228, "abbe_number": null, "onset_of_direct_absorption_at_1_per_μm_eV": 2.62, "onset_above_band_gap_eV": 0.03, "onset_of_direct_absorption_at_10_per_μm_eV": 4.06, "direct_absorption_at_589_nm_per_μm": 0, "efficiency_of_an_ideal_solar_cell_0.5_μm_thick_by_direct_absorption_percent": 3.2}, "structure": {"cell": {"a": 4.961, "b": 5.992, "c": 11.702}, "sites": [["Rb", "4i", 0, 0, 0.3348], ["Np", "2a", 0, 0, 0], ["O", "4h", 0, 0.3892, 0.5], ["O", "8l", 0, 0.2142, 0.1171]], "relaxed_in": "r²SCAN", "starting_structure": "a calculated one from the Alexandria database"}, "ground_state": {"method": "r²SCAN", "program": "dft", "energy_above_hull_meV_per_atom": 97, "magnetic_order": "antiferromagnetic"}, "notes_on_the_results": {"notes": ["Every transition is moved up by 1.70 eV, which makes the least direct gap 2.60 eV, as in HSE06. That is also its band gap, to within 0.02 eV.", "The transition across r²SCAN's least direct gap is forbidden or nearly so: its Kane energy 2|p|²/m is under 0.01 eV. No transition at that point up to 3.0 eV higher has a mean Kane energy of 1 eV.", "Some polarisation reaches 1 per μm at 2.60 eV, and each has done so by 3.89 eV. But they don't all reach it at once until 4.52 eV. By axis, it is first reached at 3.88 eV along a, 3.26 eV along b and 2.60 eV along c.", "Up to 10 eV, the mean ε₂, smoothed by 0.1 eV, has 5 peaks, of which the lowest in energy and the most prominent are 1.9 at 4.3 eV, 3.1 at 4.6 eV, 5.0 at 7.9 eV and 5.5 at 9.1 eV.", "The mean index rises by 0.0553 from 656 to 486 nm, for an Abbe number of 14.5, which doesn't count, since the crystal absorbs at or near those wavelengths.", "Sunlight (AM1.5G) offers 5.1 mA/cm² above the band gap of 2.59 eV, of which a film 500 nm thick on a mirror, with no reflection at its front, absorbs 1.5. With only the radiative loss of a perfect absorber with that gap, a film's efficiency would be 3.2%. That is as uncertain as the absorption near the edge.", "The shift exceeds the gap that it corrects, so the strength of the absorption near the edge is uncertain. Where that absorption is strong, the index is uncertain too, even at long wavelengths. In a magnet one shift for all transitions is crude, and those within an ion's own shell, which colour many such crystals, are missing. Local fields, which are strong in a molecule or a molecular ion, would lower the index most along its bonds, and can halve the birefringence. If p, d or f levels of Np form a band edge, spin–orbit coupling mixes them, which can brighten a weak or forbidden transition, though not one that parity forbids, and can shrink the spread between polarisations. r²SCAN misplaces the f levels of Np, so the transitions from or to them are unreliable."]}, "run_times": {"this_property": ["HSE06 single point with band energies (18 atoms, 3×3×3 k-mesh, bands at 8 k-points, spin-polarised): 5.3 min on 16 vCPUs (Intel Xeon).", "r²SCAN single point with independent-particle optics, 2 runs (18 atoms, 128 k-points, spin-polarised): 60 s (1 k-point for the optics, 50 empty bands) and 20 min (92 empty bands, k·p interpolation between the k-points) on 16 vCPUs (Intel Xeon).", "Together these used 7.2 vCPU-hours."]}}